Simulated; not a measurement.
{"formula": "Ca2LaGeN", "space_group": "P4/mmm", "property": "orbital make-up of the electronic states", "method": {"name": "r²SCAN, with Löwdin's projections of the states", "program": "our DFT code", "known_error": "In our tests on 61 crystals, our DFT code and VASP agreed within 0.05 eV on a centre and 1 point on a share nine times in ten, but another choice of orbitals often changes a share by 10 to 60% of itself, and typically moves a centre by 0.1 eV, or by 0.3 for an early metal's d and 0.7 for a metal's p."}, "notes": ["Our DFT code projects the states on free atoms' orbitals, made orthogonal by Löwdin's method, and our own script averages over energy, so counts and shares are approximate.", "A shell's centre is the mean energy of the middle 80% of its filled states, over all its element's atoms, and its marks are the means around their 10% and 90% points. Its count includes its share of the bonds, so a formally empty shell has one too.", "What a shell has below the lowest energy that is counted, as in the 2s bands of N, O and F, is left out, so its count can be short.", "Energies are from the Fermi level, and states are counted down to −12 eV, or −17 for Ge 4s. A shell may have gaps between its marks, so its centre is a mean and needn't be a level. Weight in a distant band can pull a mark far out, and the centre too.", "Densities of states are of both spins, and are converged to about 5%, except beside narrow peaks and in dips. Those at the Fermi level are averaged over about 0.1 eV, so beside a steep edge they take in its tail.", "The rest of the states lies in shells that aren't named, such as most elements' outer s, or in no orbital, as between the atoms. Most metals' empty p shells aren't projected on, so their neighbours' counts and shares take in part of that weight.", "The empty d shell of Ca is projected on for the shares, and not for the counts.", "The d shells of Ca and La are wide enough to take in part of the neighbours' states, so their weight in the filled states and at the Fermi level can be too high.", "The f shell of La is empty in the free atom, so its count is mixed in from other states, and its weight in the filled states and at the Fermi level depends much on the projection."], "caution": "The crystal's structure or ground state is in some doubt; see the notes after the results.", "values": {"filled_shells": {"La 5d": {"electrons_per_atom": 2.0, "centre_eV": -2.17, "lower_mark_eV": -5.3, "upper_mark_eV": -0.9}, "La 4f": {"electrons_per_atom": 0.2, "centre_eV": -1.76, "lower_mark_eV": -3.1, "upper_mark_eV": -0.9}, "Ge 4s": {"electrons_per_atom": 1.6, "centre_eV": -7.6, "lower_mark_eV": -7.8, "upper_mark_eV": -7.2}, "Ge 4p": {"electrons_per_atom": 3.8, "centre_eV": -1.38, "lower_mark_eV": -2.3, "upper_mark_eV": -0.9}, "N 2p": {"electrons_per_atom": 4.5, "centre_eV": -2.64, "lower_mark_eV": -3.5, "upper_mark_eV": -1.5}}, "states_at_the_fermi_level_per_eV_per_atom": 0.022, "mean_states_per_eV_per_atom_in_ranges_from_the_fermi_level": {"−1.5 to 0 eV": 0.57, "−0.3 to 0 eV": 0.017, "0 to 0.3 eV": 0.042, "0 to 1.5 eV": 0.28}, "shares_at_the_fermi_level_percent": {"Ge 4p": 46, "La 5d": 26, "Ca 3d": 16, "La 4f": 6, "N 2p": 1, "the rest": 4}, "states_at_the_fermi_level_per_eV_per_atom_of_its_element": {"Ca 3d": 0.009, "La 5d": 0.028, "La 4f": 0.007, "Ge 4s": 0.0, "Ge 4p": 0.05, "N 2p": 0.001}}, "structure": {"cell": {"a": 4.802, "c": 5.012}, "sites": [["Ca", "2e", 0, 0.5, 0.5], ["La", "1a", 0, 0, 0], ["Ge", "1c", 0.5, 0.5, 0], ["N", "1b", 0, 0, 0.5]], "relaxed_in": "r²SCAN", "starting_structure": "a calculated one from the Alexandria database"}, "ground_state": {"method": "r²SCAN", "program": "our DFT code", "energy_above_hull_meV_per_atom": 0, "magnetic_order": "none"}, "notes_on_the_results": {"notes": ["Within 1.5 eV of the Fermi level the density of states, per eV and atom and averaged over about 0.1 eV, is highest (1.42) at −1.30 eV. It stays above half of that from −1.63 to −0.93 eV, which reaches beyond those 1.5 eV. Within 1.5 eV of the Fermi level it is lowest (0.014) at −0.10 eV.", "The remaining notes are on the crystal's structure and ground state.", "The ground state's bands, in r²SCAN, touch or overlap only slightly, and that functional can close a real gap."]}, "run_times": {"this_property": ["Our DFT code, r²SCAN single point with density of states, 2 runs (5 atoms, 448 k-points, 2,548-point k-mesh for the density of states): 43 to 45 s each on 4 vCPUs (AMD EPYC).", "Of these, the runs added for the analysis of the shells (methods run: r²SCAN) used 2.9 vCPU-minutes.", "Of these, the runs added for the analysis of the Fermi level (methods run: r²SCAN) used 3.0 vCPU-minutes.", "A calculation may also rest on runs that weren't added for it."]}}